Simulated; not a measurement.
{"formula": "Y3AsP2", "space_group": "P-3m1", "property": "relaxed structure and formation energy", "method": {"name": "r²SCAN", "program": "dft", "known_error": "On compounds other than oxides and halides in our tests, it missed measured formation enthalpies by 0.06 eV per atom and volumes by 1.6% on average. Its competing phases and elements may have used one too. Put on one zero, their energies agreed within 0.13 meV per atom in nine of ten, but about one magnetic run in fifty ended in another state."}, "notes": ["A learned potential took the relaxation's first steps, and DFT finished it. No distortion of lower symmetry was looked for, except any that an order of spins or orbitals brings, so the crystal may be unstable against one.", "The hull is built from a list of measured and predicted phases of these elements, in the same method. Most of those were relaxed by a learned potential and then loosely by DFT, which in a few left the potential's cell as it was.", "In our tests the cohesive energies of 22 transition metals missed by 0.4 eV per atom on average, and a compound carries its elements' errors in proportion.", "The states at the Fermi level are averaged over about 0.1 eV.", "A label such as Y1 counts that element's sites, in the structure's order.", "The formation energy is relative to hcp Y (ferromagnetic in r²SCAN, unlike the real metal; the moments lower that metal by about 40 meV per Y atom), black As (not its usual form) and black P (measured enthalpies usually start from red P or else from white P, which lies higher).", "Our list of phases has no other structure of this formula, so none was compared."], "values": {"formation_energy_eV_per_atom": -1.851, "energy_above_hull_meV_per_atom": 3, "cohesive_energy_eV_per_atom": 5.52, "band_gap_eV": 0.0, "states_at_fermi_level_per_eV_per_atom": 0.08, "unenhanced_sommerfeld_coefficient_mJ_per_K2_per_mol_of_atoms": 0.18, "density_g_per_cm3": 4.75, "volume_Å3_per_atom": 23.52, "magnetic_order": "none", "dimensions_of_bonding": 3, "is_polar": false, "nearest_neighbours_Å": {"Y–P": 2.85, "Y–As": 2.9}, "neighbours": {"Y1": "6 P at 2.85 Å [YP₆ octahedron]", "Y2": "3 P at 2.85 Å and 3 As at 2.90 Å [YP₃As₃ octahedron]", "As": "6 Y at 2.90 Å", "P": "6 Y at 2.85 Å"}, "lowest_mixture_of_other_formulas": [{"formula": "YP", "space_group": "Fm-3m", "share_of_atoms": 0.667, "formation_energy_eV_per_atom": -1.872, "structure_is_from": "the Materials Project"}, {"formula": "YAs", "space_group": "Fm-3m", "share_of_atoms": 0.333, "formation_energy_eV_per_atom": -1.816, "structure_is_from": "the Materials Project"}], "energy_above_that_mixture_meV_per_atom": 3}, "structure": {"cell": {"a": 4.051, "c": 9.931}, "sites": [["Y", "1a", 0, 0, 0], ["Y", "2d", "1/3", "2/3", 0.328], ["As", "1b", 0, 0, 0.5], ["P", "2d", "1/3", "2/3", 0.8356]], "relaxed_in": "r²SCAN", "before_relaxation": {"source": "a calculated one from the Open Quantum Materials Database", "space_group": "P-3m1", "cell": {"a": 4.046, "c": 9.923}, "sites": [["Y", "1a", 0, 0, 0], ["Y", "2d", "1/3", "2/3", 0.3272], ["As", "1b", 0, 0, 0.5], ["P", "2d", "1/3", "2/3", 0.8358]]}}, "notes_on_the_results": {"notes": ["Through its 6 P, Y1 shares edges with 12 Y, and corners with 6 Y (Y–P–Y 180°). Through its 3 As and 3 P, Y2 shares edges with 12 Y, and corners with 6 Y (Y–P/As–Y 180°).", "No lower state came from starting with parallel spins.", "It has no gap, as the valence and conduction bands overlap, by at least 0.56 eV."]}, "run_times": {"relaxation_and_ground_state": ["The learned potential PET-MAD, first guess at the structure, which DFT may not use (6 atoms): 11 s on 4 vCPUs (AMD EPYC).", "r²SCAN single point, 5 runs (6 atoms): from 6 s (243 k-points, light settings) to 10 s (576 k-points) on 4 vCPUs (AMD EPYC), summing to 40 s.", "r²SCAN relaxation (6 atoms, 243 k-points, 3 steps): 10 s on 4 vCPUs (AMD EPYC).", "r²SCAN single point with band energies, 2 runs (6 atoms, 400 k-points): 11 s (bands at 19 k-points) and 17 s (bands at 206 k-points) on 4 vCPUs (AMD EPYC).", "r²SCAN single point with band energies (6 atoms, 400 k-points, bands at 639 k-points): 12 s on 16 vCPUs (AMD EPYC).", "Together these used 9.1 vCPU-minutes."]}}